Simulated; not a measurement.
{"formula": "Ba3N", "space_group": "P6_3/mcm", "property": "pair of antisites", "of": {"defect": "Ba and N on each other's sites", "charge": 0}, "method": {"name": "r²SCAN+rVV10 supercell, relaxed in a fixed cell", "program": "dft", "known_error": "It wasn't checked against measurement; in our tests larger cells changed it by up to 0.52 eV, and may change it by more where the two atoms aren't neighbours or leave their sites."}, "caution": "The crystal's structure or ground state is in some doubt; see the notes after the results.", "values": {"energy_to_exchange_two_nearby_atoms_eV": null}, "structure": {"cell": {"a": 7.69, "c": 6.995}, "sites": [["Ba", "6g", 0.2696, 0, 0.25], ["N", "2b", 0, 0, 0]], "relaxed_in": "r²SCAN+rVV10", "starting_structure": "a calculated one from the Materials Project"}, "ground_state": {"method": "r²SCAN+rVV10", "program": "dft", "energy_above_hull_meV_per_atom": 0, "magnetic_order": "none"}, "notes_on_the_results": {"notes": ["Its energy isn't settled. Of the 27 atoms over 5.4 Å away, it moves 5 by more than the 0.5 Å that is allowed. The largest such move is Ba's 0.79 Å, so the supercell may be too small for it, or the crystal unstable. In a supercell of 48 atoms that repeats every 13.3 Å, the calculation gave 5.19 eV for the exchange of Ba–N (5.88 Å). A lone swap's energy in this crystal may be very different, so nothing here counts as a value. A learned potential (PET-OMat) gave DFT its first guess. Ba–N (2.71 Å) doesn't count, since on relaxing one of the two atoms goes back to its own site. But the exchange of Ba–N (2.71 Å) then leaves another defect, with an atom of N 3.2 Å from the nearest N site. That takes only about 1.2 eV, on the relaxation's k-points and with no further check, so the crystal may disorder more easily than its swap suggests.", "The remaining notes are on the crystal's structure and ground state.", "No moments are counted, by the atomic spheres and the net moment, but the run that gives the ground state's energy is spin-polarised, which the real crystal may not be. Its spin density's absolute value adds up to 0.17 μB per atom. Other results here may be for a state without spin."]}, "run_times": {"this_property": ["The learned potential PET-OMat, relaxations of a supercell with an antisite pair, 2 runs (48 atoms): 50 s (1 defect position) and 1.9 min (2 defect positions) on 16 vCPUs (AMD EPYC).", "r²SCAN+rVV10 relaxation in a fixed cell, 3 runs (48 atoms, 2×2×2 k-mesh): from 56 s (8 steps) to 2.9 min (27 steps) on 16 vCPUs (AMD EPYC), summing to 5.7 min.", "r²SCAN+rVV10 single point, 3 runs: from 8 s (8 atoms, 750 k-points) to 3.5 min (48 atoms, 5×5×5 k-mesh) on 16 vCPUs (AMD EPYC), summing to 6.9 min.", "r²SCAN+rVV10 single point (8 atoms, 48 k-points): 8 s on 4 vCPUs (AMD EPYC).", "Together these used 4.1 vCPU-hours.", "Its runs, timed or not, include those on the perfect crystal."]}}